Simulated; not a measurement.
{"formula": "Dy6Co2Al", "space_group": "Immm", "property": "orbital make-up of the electronic states", "method": {"name": "r²SCAN, with Löwdin's projections of the states", "program": "our DFT code", "known_error": "In our tests on 61 crystals, our DFT code and VASP agreed within 0.05 eV on a centre and 1 point on a share nine times in ten, but another choice of orbitals often changes a share by 10 to 60% of itself, and typically moves a centre by 0.1 eV, or by 0.3 for an early metal's d and 0.7 for a metal's p."}, "notes": ["Our DFT code projects the states on free atoms' orbitals, made orthogonal by Löwdin's method, and our own script averages over energy, so counts and shares are approximate.", "A shell's centre is the mean energy of the middle 80% of its filled states, over all its element's atoms, and its marks are the means around their 10% and 90% points. Its count includes its share of the bonds, so a formally empty shell has one too.", "Energies are from the Fermi level, and states are counted down to −12 eV, or −17 for Dy 5d and Al 3p. A shell may have gaps between its marks, so its centre is a mean and needn't be a level. Weight in a distant band can pull a mark far out, and the centre too.", "Densities of states are of both spins, and are converged to about 5%, except beside narrow peaks and in dips. Those at the Fermi level are averaged over about 0.1 eV, so beside a steep edge they take in its tail.", "The rest of the states lies in shells that aren't named, such as most elements' outer s, or in no orbital, as between the atoms. Most metals' empty p shells aren't projected on, so their neighbours' counts and shares take in part of that weight.", "The d shell of Dy is wide enough to take in part of the neighbours' states, so its weight in the filled states and at the Fermi level can be too high.", "The remaining notes are on the crystal's structure and ground state.", "Dy is calculated as trivalent, with its 4f electrons held in the core, so their moment and levels are left out. Its PAW file is pslibrary's, regenerated with an added f projector that was set by agreement with VASP.", "r²SCAN puts the magnetic metals Cr, Fe and Co too low in energy beside many of their compounds, so one that has been made can seem unstable, most of all where that element is among its competing phases.", "r²SCAN can give a metal moments that are too large, or that the real one lacks, and can choose the wrong order."], "structure": {"cell": {"a": 9.211, "b": 9.574, "c": 9.865}, "sites": [["Dy", "8l", 0, 0.3021, 0.238], ["Dy", "8m", 0.1875, 0, 0.1743], ["Dy", "8n", 0.2827, 0.3189, 0], ["Co", "4g", 0, 0.1706, 0], ["Co", "4i", 0, 0, 0.3876], ["Al", "2b", 0, 0.5, 0.5], ["Al", "2d", 0.5, 0, 0.5]], "relaxed_in": "r²SCAN", "starting_structure": "a calculated one from the Open Quantum Materials Database"}, "values": {"filled_shells": {"Dy 5d": {"electrons_per_atom": 2.1, "centre_eV": -1.51, "lower_mark_eV": -3.2, "upper_mark_eV": -0.3}, "Co 3d": {"electrons_per_atom": 7.9, "centre_eV": -1.64, "lower_mark_eV": -2.6, "upper_mark_eV": -0.7}, "Al 3p": {"electrons_per_atom": 2.5, "centre_eV": -1.65, "lower_mark_eV": -3.4, "upper_mark_eV": -0.4}}, "states_at_the_fermi_level_per_eV_per_atom": 0.62, "mean_states_per_eV_per_atom_in_ranges_from_the_fermi_level": {"−1.5 to 0 eV": 1.18, "−0.3 to 0 eV": 0.86, "0 to 0.3 eV": 0.64, "0 to 1.5 eV": 1.0}, "shares_at_the_fermi_level_percent": {"Dy 5d": 63, "Co 3d": 16, "Al 3p": 5, "the rest": 16}, "states_at_the_fermi_level_per_eV_per_atom_of_its_element": {"Dy 5d": 0.59, "Co 3d": 0.44, "Al 3p": 0.31}}, "ground_state": {"method": "r²SCAN", "program": "our DFT code", "energy_above_hull_meV_per_atom": 6, "magnetic_order_without_4f_moments": "antiferromagnetic"}, "notes_on_the_results": {"notes": ["Within 1.5 eV of the Fermi level the density of states, per eV and atom and averaged over about 0.1 eV, is highest (1.63) at −1.20 eV. It stays above half of that from −2.93 to −0.12 eV, which reaches beyond those 1.5 eV. Within 1.5 eV of the Fermi level it is lowest (0.56) at +0.10 eV."]}, "run_times": {"this_property": ["Our DFT code, r²SCAN single point with density of states (36 atoms, 4×4×4 k-mesh, 7×7×7 k-mesh for the density of states, spin-polarised): 9.0 min on 16 vCPUs (AMD EPYC)."]}}